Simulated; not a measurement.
{"formula": "BaSrAl4", "space_group": "F-43m", "property": "Bader charges", "method": {"name": "r²SCAN, with Bader's analysis of the density", "program": "our DFT code", "known_error": "In our tests on over 100 crystals, our DFT code's and VASP's mean charges of an element differed by 0.01 e in the median, and by about 0.3 e at most, in perchlorates, where our DFT code's match a calculation with all the electrons."}, "notes": ["A Bader charge is not an oxidation state: in a salt it's usually smaller, and in an alloy it also counts how the atoms share the space.", "Our own script averages the atoms' charges, and gives any maximum of the density on a bond between two like atoms of a non-metal or metalloid to those atoms.", "Electrons between the atoms, as in an electride, count as an atom's unless the density has a maximum there."], "caution": "The crystal's structure or ground state is in some doubt; see the notes after the results.", "values": {"mean_charges_e": {"Ba": 0.95, "Sr": 1.23, "Al": -0.55}, "mean_basin_volumes_Å3": {"Ba": 26.4, "Sr": 19.8, "Al": 25.3}}, "structure": {"cell": {"a": 8.386}, "sites": [["Ba", "4a", 0, 0, 0], ["Sr", "4c", 0.25, 0.25, 0.25], ["Al", "16e", 0.625, 0.625, 0.625]], "relaxed_in": "r²SCAN", "starting_structure": "a calculated one from the Alexandria database"}, "ground_state": {"method": "r²SCAN", "program": "our DFT code", "energy_above_hull_meV_per_atom": 51, "magnetic_order": "none"}, "notes_on_the_results": {"notes": ["The remaining notes are on the crystal's structure and ground state.", "Another structure of this formula, one from Alexandria in space group Imm2, lies 39 meV per atom below the crystal."]}, "run_times": {"this_property": ["Our DFT code, r²SCAN single point with Bader charges (6 atoms, 9×9×9 k-mesh): 5 s on 4 vCPUs (AMD EPYC)."]}}